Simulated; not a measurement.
{"formula": "BaTe2", "space_group": "I4/mcm", "property": "point defect", "of": {"defect": "F on Te's site"}, "method": {"name": "r²SCAN+rVV10 supercell at one k-point, searched from several starting structures in PBEsol, corrected for its size, and set against HSE06's band edges", "program": "VASP 6.6.1, with our DFT code for the band edges and the permittivity, and pydefect 0.10.1 for the correction", "known_error": "Twenty donors' levels were 0.15 eV from measured ones on average, but the seven deeper than 0.1 eV were 0.4 off and the worst 1.4; formation energies were 0.5 eV off for Schottky and Frenkel pairs, nearly all in halides, and a like calculation of neutral oxygen vacancies was 0.8 eV off."}, "notes": ["Charges from +1 to −1 were calculated, in a supercell of 48 atoms whose images lie 13.5 Å apart. There, at one mean-value k-point, away from Γ, VASP relaxed nine defect structures with PBEsol, and then, with r²SCAN+rVV10, the best at each charge that the defect held. A relaxation stops, often at its first step in the second functional, once it is predicted to gain under 4 meV more in the first or 8 meV in the second, and that gain is counted. One that runs out of steps may have up to 50 meV left. The size correction (after Kumagai and Oba) uses a static permittivity of 9.6 to 11.8 by axis.", "F₂ is taken as no richer than at 1000 K and 1 bar, and all else is at 0 K.", "Only the nearest neighbours are listed, so longer bonds may be left out.", "The remaining notes are on the crystal's structure and ground state.", "Without spin–orbit coupling, a narrow gap in r²SCAN+rVV10 of a compound of Sb, Te, Hg or Tl can be too wide as well as too narrow."], "caution": "Some of these results are doubtful; see the notes after them.", "values": {"host_band_gap_eV": 1.12, "stable_charges": null, "transition_levels": [{"charges": "0/-1", "above_valence_band_eV": null, "below_conduction_band_eV": null}], "formation_energy_with_fermi_level_at_valence_band_top_eV": {"0": null, "-1": 1.58}, "formation_energy_with_fermi_level_in_mid_gap_eV": null, "growth_for_these_energies": {"favours_the_defect": "most", "chemical_potentials_from_elements_at_0_K_eV": {"F": -4.26, "Te": -0.04}, "in_equilibrium_with": ["solid BaTe₃ from the Materials Project", "solid Ba₂TeF₂ from Alexandria"]}}, "structure": {"cell": {"a": 7.204, "c": 8.925}, "sites": [["Ba", "4a", 0, 0, 0.25], ["Te", "8h", 0.1368, 0.6368, 0]], "relaxed_in": "r²SCAN+rVV10", "starting_structure": "a calculated one from the Materials Project"}, "ground_state": {"method": "r²SCAN+rVV10", "program": "our DFT code", "energy_above_hull_meV_per_atom": 0, "magnetic_order": "none"}, "notes_on_the_results": {"notes": ["Aligned by the mean electrostatic potential, HSE06's valence-band top lies 0.22 eV below r²SCAN+rVV10's, and its conduction-band bottom 0.23 eV above r²SCAN+rVV10's, whose gap is 0.67 eV with the supercell's settings. These values leave out spin–orbit coupling, which narrows the ground state's gap by 0.05 eV. Unless it is said below, a deep level stays put while those edges move, so its depth changes by that edge's shift.", "At a charge of −1, it has 2 Ba at 2.45 Å, where Te had 1 Te at 2.79 Å (of which 1 Te is now 3.42 Å away), and lies 1.6 Å off the site.", "By a count of its electrons it could be a donor, but no run at a positive charge gave a state that is counted. r²SCAN's valence band lies above HSE06's, and may cover a donor level. So any level near that band may be wrong, and a positive charge may be stable. The hole at a charge of 0 may then be deep, so that charge's energy and levels aren't settled. That charge may be the lowest in mid-gap, so the energy there isn't settled.", "These numbers aren't settled, and are only for information. The charges that came out stable are 0 and −1. With the Fermi level at the valence-band top, the formation energy came out at 1.54 eV at a charge of 0. Counted from the valence-band top, the runs put the level (0/−1) at 0.04 eV. In mid-gap the formation energy came out at 1.02 eV.", "The remaining notes are on the crystal's structure and ground state.", "Learned potentials relaxed some other structures of this formula and put them higher, and DFT didn't calculate them, so one may still be lower."]}, "run_times": {"this_property": ["Our DFT code, r²SCAN single point, 2 runs (6 atoms): 7 s (75 k-points) and 7 s (192 k-points) on 4 vCPUs (AMD EPYC).", "Our DFT code, r²SCAN single point with band energies, 3 runs (6 atoms, 5×5×5 k-mesh): from 7 s (bands at 11 k-points) to 12 s (bands at 59 k-points) on 4 vCPUs (AMD EPYC), summing to 27 s.", "Our DFT code, HSE06 single point with band energies (6 atoms, 75 k-points, bands at 5 k-points): 80 s on 16 vCPUs (AMD EPYC).", "Our DFT code, r²SCAN DFPT Γ-point phonons, permittivity and Born charges with their ground state (6 atoms, 75 k-points, 7×7×7 k-mesh for the density and further k-points of its own for the field's response): 44 s on 16 vCPUs (AMD EPYC).", "pydefect, finite-size charge corrections, 8 runs: 2 to 3 s each on 4 vCPUs (AMD EPYC), summing to 17 s.", "Its runs, timed or not, include those on the perfect crystal, and any on an element, but not those behind its hull of competing phases."]}}